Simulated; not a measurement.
{"formula": "KTaMoO6", "space_group": "P3", "property": "spin–orbit splittings at the band edges", "method": {"name": "r²SCAN with spin–orbit coupling", "program": "dft", "known_error": "In our tests on 11 semiconductors with no atom heavier than tellurium, r²SCAN's split-off energies were typically 5% under the measured ones (in Carrier and Wei, arXiv:cond-mat/0403409), while its gaps are usually too narrow, and its spin splittings have had only one test against measurement (Sakano et al., arXiv:1205.3005)."}, "notes": ["The bands, and so the gap, were made self-consistent with spin–orbit coupling, with no atom moved.", "Coordinates of k are in the reciprocal axes of the conventional cell.", "The remaining notes are on the crystal's structure and ground state.", "In a wide-gap oxide of Ti, V, Nb, Ta, Mo or W, the gap in r²SCAN is typically 0 to 15% below the measured edge of absorption, by our tests."], "structure": {"cell": {"a": 5.268, "c": 5.83}, "sites": [["K", "1a", 0, 0, 0], ["Ta", "1b", "1/3", "2/3", 0.4484], ["Mo", "1c", "2/3", "1/3", 0.5342], ["O", "3d", 0.3979, 0.003, 0.6817], ["O", "3d", 0.4032, 0.3875, 0.3045]], "relaxed_in": "r²SCAN", "starting_structure": "a calculated one from the Alexandria database"}, "values": {"r²SCAN_gap_without_the_coupling_eV": 3.6, "r²SCAN_gap_with_the_coupling_eV": 3.56, "valence_top_at": "near k = (0.03, 0.09, 0.01)", "conduction_bottom_at": "near k = (0.33, 0.33, 0.17)", "valence_spin_splitting_meV": 36, "valence_spin_splitting_coefficient_α_eV_Å": 0.16, "conduction_spin_splitting_meV": 24}, "ground_state": {"method": "r²SCAN", "program": "dft", "energy_above_hull_meV_per_atom": 70, "magnetic_order": "none"}, "notes_on_the_results": {"notes": ["Without the coupling, neither edge is a threefold level that lies clear of the other bands, so no split-off energy is given.", "Spins at the valence edge: the band's two branches lie 36 meV apart. The edge lies 0.156 Å⁻¹ from Γ, where time reversal makes them meet, and 21 meV higher than the band there. Near Γ they part by 2αk, with a linear coefficient α of 0.16 eV Å across [0 0 1] and next to nothing along it. The spins circle round the point at right angles to k, in Rashba's pattern. Their component along any one axis makes up at most 50% of their squared length, with each direction of k weighted by its splitting squared. Rashba's pattern makes up 88% of the spins' squared length, with the same weights.", "Spins at the conduction edge: the band's two branches lie 24 meV apart, with their spins along [0 0 1]. The edge is a valley away from the k-points at which time reversal makes them meet, so it has no linear coefficient. Of such points the band comes nearest to the edge at Γ, 13 meV higher, near which its branches part by 2αk, with α of 0.08 eV Å across [0 0 1] and next to nothing along it."]}, "run_times": {"this_property": ["r²SCAN+SOC single point with band energies (9 atoms, 81 k-points, with a search for the band edges over many further k-points): 13 s on 16 vCPUs (Intel Xeon)."]}}